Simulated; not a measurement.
{"formula": "Tl3OAt", "space_group": "P6_3/mmc", "property": "electric field gradients and quadrupole couplings", "method": {"name": "r²SCAN+rVV10", "program": "dft", "known_error": "In our tests on 74 crystals, 83 quadrupole couplings of various elements lay typically 10% from the measured ones, and within 25% four times in five, though small ones can be far off."}, "notes": ["The gradients are for atoms at rest. Vzz is the tensor's principal value of largest size. A coupling is the size of eQVzz/h, for the isotope's tabulated quadrupole moment Q (Stone, IAEA, INDC(NDS)-0833, 2021).", "Spin–orbit coupling is left out, which can move the gradients at and beside Tl and At. In our tests it moved some heavy elements' by next to nothing, and Bi's in Bi₂Se₃ by over half.", "We haven't compared a gradient at Tl and At with measurement, so the known error doesn't cover it.", "The remaining notes are on the crystal's structure and ground state.", "Nearly all the compounds of At from which the hull is built are copies of like elements' compounds, so a missing competing phase is likelier than usual.", "Spin–orbit coupling, left out unless a result names it, is strong in At. In our r²SCAN tests it raised four astatides' formation energies by 0.2 eV per At atom, lowered KAtF₄'s by as much, and narrowed the astatides' gaps by up to 0.9 eV.", "The ground state's two gaps alone don't show whether spin–orbit coupling has inverted the bands.", "The gap in r²SCAN+rVV10 is typically 20 to 30% too narrow, by our tests.", "With spin–orbit coupling a gap in r²SCAN+rVV10 is usually too narrow, unless the bands are inverted, so it needn't be nearer the real one than the gap without."], "caution": "Some of these results are doubtful; see the notes after them.", "structure": {"cell": {"a": 7.251, "c": 6.414}, "sites": [["Tl", "6h", 0.8417, 0.6834, 0.25], ["O", "2a", 0, 0, 0], ["At", "2c", "1/3", "2/3", 0.25]], "relaxed_in": "r²SCAN+rVV10", "starting_structure": "a guess, made by putting other elements into another crystal's structure, with its cell estimated from like compounds, by learned potentials and a fit to DFT's volumes"}, "values": {"sites": {"Tl": {"Vzz_1e21_V_per_m2": -20.4, "asymmetry": 0.9}, "O": {"Vzz_1e21_V_per_m2": -0.84, "asymmetry": 0.0, "Vzz_axis": "along c", "isotope": "17O", "quadrupole_coupling_size_MHz": 0.523, "highest_NQR_line_MHz": 0.157}, "At": {"Vzz_1e21_V_per_m2": -30.1, "asymmetry": 0.0}}}, "ground_state": {"method": "r²SCAN+rVV10", "program": "dft", "energy_above_hull_meV_per_atom": 0, "magnetic_order": "none"}, "notes_on_the_results": {"notes": ["By Löwdin's projections, O's p orbital along the axis of Vzz holds 1.63 electrons, and the two across it 1.62 each on average. These counts move charge from anions to cations, so they compare only between sites with like neighbours, and to about 0.03 electron. In our tests an imbalance of under 0.2 electron followed the gradient poorly.", "Where the asymmetry is near 1, Vzz's sign and axis say little."]}, "run_times": {"this_property": ["r²SCAN+rVV10 single point with electric field gradients (10 atoms, 150 k-points): 35 s on 4 vCPUs (Intel Xeon).", "r²SCAN+rVV10 single point (10 atoms, 150 k-points): 33 s on 4 vCPUs (Intel Xeon).", "Together these used 4.5 vCPU-minutes."]}}